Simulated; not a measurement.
{"formula": "LaMnRhGe2", "space_group": "I-4m2", "property": "magnetic ground state among collinear orders", "method": {"name": "r²SCAN", "program": "dft", "known_error": "On metals of V to Ni other than oxides and halides in our tests, it told rightly whether a magnet has a net moment or is an antiferromagnet in 82 of 96, made strong magnets' net moments 14% too large on average, and gave moments to 13 of 22 that have no magnetic order. Its competing phases and elements may have used any of our builds. Put on one zero, their energies agreed within 0.13 meV per atom in nine of ten, but about one magnetic run in fifty ended in another state."}, "notes": ["The moments are spins alone, and a site's is that within a sphere whose radius is about 0.4 of its atom's shortest bond.", "Plain r²SCAN's moments in the antiferromagnetic metals that we tested were about right where the measured ones are large, but 1 to 2 μB too high where those are about 2 μB or less. Plain r²SCAN also gives moments, small or large, to many metals that have no magnetic order."], "caution": "Some of these results are doubtful; see the notes after them.", "structure": {"cell": {"a": 4.167, "c": 10.905}, "sites": [["La", "2a", 0, 0, 0], ["Mn", "2c", 0, 0.5, 0.25], ["Rh", "2d", 0, 0.5, 0.75], ["Ge", "4e", 0, 0, 0.3793]], "relaxed_in": "r²SCAN", "starting_structure": "a calculated one from the Open Quantum Materials Database"}, "values": {"magnetic_order": "antiferromagnetic", "kind_of_order_is_decided_in_this_method": true, "net_moment_μB_per_formula_unit": 0.0, "site_moments_μB": {"Mn": [3.63, -3.63], "Ge": [0.07, -0.07, 0.0]}, "list_of_orders": [{"order": "the ground state's order (spins opposed in half of the Mn–Mn pairs at 4.21 Å and half at 6.14 Å)", "energy_meV_per_magnetic_atom": -56}, {"order": "parallel spins", "energy_meV_per_magnetic_atom": 0}, {"order": "spins opposed in none of the Mn–Mn pairs at 4.21 Å and all at 6.14 Å", "energy_meV_per_magnetic_atom": 9.1}, {"order": "spins opposed in all of the Mn–Mn pairs at 4.21 Å and half at 6.14 Å", "energy_meV_per_magnetic_atom": 94}]}, "ground_state": {"method": "r²SCAN", "program": "dft", "energy_above_hull_meV_per_atom": 0}, "notes_on_the_results": {"notes": ["By their coarse meshes of k-points, the list's energies can be several meV off.", "Spins are opposed in half of the Mn–Mn pairs at 4.17 Å and in all at 5.89 Å. The spins form alternating (101) layers, 3.9 Å apart.", "This is the lowest state found from four collinear starts. The list's distances and energies, per Mn, are from rougher runs with fewer k-points, on the structure relaxed from parallel spins. With the two compared states relaxed and with the full k-points, this state lies 74 meV per Mn below parallel spins.", "In its magnetic order, a distortion shifts atoms by up to 0.01 Å, which is averaged out in the structure that is given."]}}